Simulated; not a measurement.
{"property": "core-level binding energies and their shifts (XPS)", "surface": "bare Ru(0001)", "species": "AcOH (acetic acid), adsorbed whole. 1 of its O is bonded to 1 Ru of the surface.", "structure_from": "r²SCAN+rVV10 in our DFT code relaxed it, after a search with a learned potential. It's the lowest structure found in which the adsorbate stays whole, and its reactions, which may lead lower, weren't searched for. In that functional it lies at -1.11 eV from the clean slab and the free adsorbate.", "series": ["Core levels after adsorption of the carboxylic acids, RCOOH, on bare Ru(0001), changing the group R", "Core levels after adsorption of AcOH on the close-packed faces of bare metals, changing the metal", "Core levels after adsorption of AcOH on the metals, nitrides and oxides that meet in selective deposition, changing the surface", "Core levels after adsorption of AcOH on Ru(0001), changing how the surface is ended"], "slab": "The slab was cut from the bulk crystal, with 4 atomic layers. The lowest 2 are held at the bulk's places. Here its cell has 64 Ru, 2 C, 2 O and 4 H in all, on 1.01 nm², which makes 0.99 of the added species per nm².", "definition": "A binding energy is the energy that takes one electron out of that atom's core shell, with the other electrons relaxed and the nuclei held, as in the main line of an X-ray photoelectron spectrum (XPS). It counts from the Fermi level. For a shift from a gas, the clean face's work function is added. A shift is this line less the other, so that a positive one is a higher binding energy. Its initial-state part is the change in the depth of the shell's Kohn–Sham level without a hole, and its final-state part is the rest, which is negative where the hole is better screened. Satellites, multiplets and vibrations are left out.", "method": "Plane-wave PAW DFT in VASP 6.6.1, in r²SCAN, RPBE and PBEsol, all on that one structure, with a cutoff of 450 eV, real-space projectors, Gaussian smearing of 0.15 eV, a shifted 3×3 mesh, and the Coulomb kernel cut off across the vacuum. The PAW files are Ru, C, O and H. Each energy is the difference of two self-consistent total energies, with and without the hole (ΔSCF). The hole is spherical and has no spin, and the rest of the core is frozen. The runs have no spin. The electron goes to the Fermi level. Our own classical correction, for a charge and its mirror image with the calculated dipole, takes out the repulsion of the hole's periodic images. Charges are Bader's, from critic2, and count the hole's own. They're only a rough guide to a shift, since a hole makes its atom's basin swell, and the border between two atoms of one element moves easily. So a species' gain of Bader electrons overstates what the hole draws from the slab, most of all where its atom is bonded to the surface. A bond here is a distance within about 0.4 Å of the sum of two covalent radii.", "scale": "The calculation gives only differences, so each functional is made to match one measured line of each element, which no shift depends on: O 1s at 539.9 eV in H2O gas (as given by Ozaki et al., 2016); C 1s at 290.84 eV in CH4 gas (as given by Wang and Chong, 2025); Ru 3d5/2 at 280 eV from the Fermi level in ruthenium (as given by the X-Ray Data Booklet).", "known_errors": "Our lab check was on faces of metals, clean and with atoms or small molecules. r²SCAN missed 19 measured shifts of the substrate's own top atoms by 0.07 eV on average, or 20% of their mean size (RPBE by 0.06 eV and PBEsol by 0.06 eV), and by 0.1 at most, and had the right sign in 15 of the 15 of 0.2 eV or more. It missed 34 binding energies by 0.20 eV on average, or 0.05% (RPBE by 0.26 eV and PBEsol by 0.27 eV), and by 0.7 at most. In a change of those from one species or surface to another it missed by 0.29 eV, or 23% of the changes' mean size. That met our own marks. On the molecules by which we chose the PAW files, r²SCAN's shifts differed on average from those of all-electron PySCF, whose whole core relaxes, by 0.03 eV for O (2%; 8 molecules; 0.05 eV in the final-state part alone), 0.05 eV for C (1%; 10 molecules; 0.03 eV in the final-state part alone) and 0.34 eV for Ru (5%; 3 molecules; 0.07 eV in the final-state part alone). In tests on Al, Cu or Ru, a line moved by 0.02 eV on average and 0.07 at most with the holes twice as far apart, at the same coverage (6 holes, in PBEsol); by 0.01 eV on average and 0.02 at most with a finer k-mesh (6 holes, in PBEsol); by 0.04 eV on average and 0.14 at most with a cutoff of 600 eV and exact projectors (6 holes, in r²SCAN). At the top of a tall species the holes' distance moved one by 0.11 eV. No thicker slab of a metal was tested. No shift of a surface species from a free molecule was checked against measurements, and such a one also has the error of the face's vacuum level. The lines are for this coverage, and include the field of the species in the other cells. In three PBEsol tests outside metals, a quarter of the coverage moved a line by 0.14 to 0.37 eV, or 14 to 27% of the species' change to the vacuum level. A line also depends on its structure: bonds 0.02 Å shorter moved one molecule's Hf 4f by 0.22 eV.", "substrate": {"about": "Its own lines are of a hole in a supercell of 96 atoms of the bulk crystal, at the slab's calculated lattice. The scales' crystals have lattices of their own, so even a pure metal's line can differ a little from the one that sets its scale.", "binding_energy_eV": {"Ru 3d5/2": {"r²SCAN": 279.99, "RPBE": 280.0, "PBEsol": 279.99}}, "clean_face's_work_function_eV": {"r²SCAN": 5.05, "RPBE": 4.87, "PBEsol": 5.17}, "work_function_with_the_species_in_r²SCAN_eV": 4.1}, "lines": [{"line": "O 1s", "atom": "O1", "which_is": "O in AcOH, bonded to C, and to Ru of the surface", "atoms_like_it_with_itself": 1, "bond_lengths_ang": {"C": [1.24], "surface Ru": [2.15]}, "height_over_the_clean_face's_outermost_heavy_atom_ang": 2.2, "binding_energy_eV": {"r²SCAN": 532.27, "RPBE": 532.15, "PBEsol": 532.24}, "shifts": [{"from": "free AcOH's O bonded to C", "eV": {"r²SCAN": -0.87, "RPBE": -1.07, "PBEsol": -0.84}, "initial-state_part_in_r²SCAN_eV": 2.23, "final-state_part_in_r²SCAN_eV": -3.1}], "in_r²SCAN": {"bader_charge_without_and_with_the_hole_e": [-1.2, -0.74], "species'_gain_of_bader_electrons_with_the_hole": 0.57, "correction_for_the_hole's_images_already_included_eV": -0.02}}, {"line": "C 1s", "atom": "C2", "which_is": "C in AcOH, bonded to 2 O and C", "atoms_like_it_with_itself": 1, "bond_lengths_ang": {"O": [1.24, 1.31], "C": [1.49]}, "height_over_the_clean_face's_outermost_heavy_atom_ang": 3.1, "binding_energy_eV": {"r²SCAN": 287.62, "RPBE": 287.38, "PBEsol": 287.51}, "shifts": [{"from": "free AcOH's C bonded to 2 O and C", "eV": {"r²SCAN": -2.59, "RPBE": -2.72, "PBEsol": -2.49}, "initial-state_part_in_r²SCAN_eV": 1.62, "final-state_part_in_r²SCAN_eV": -4.21}], "in_r²SCAN": {"bader_charge_without_and_with_the_hole_e": [1.58, 0.33], "species'_gain_of_bader_electrons_with_the_hole": 0.92, "correction_for_the_hole's_images_already_included_eV": 0.0}}, {"line": "O 1s", "atom": "O3", "which_is": "O in AcOH, bonded to H and C", "atoms_like_it_with_itself": 1, "bond_lengths_ang": {"H": [1.01], "C": [1.31]}, "height_over_the_clean_face's_outermost_heavy_atom_ang": 3.1, "binding_energy_eV": {"r²SCAN": 533.18, "RPBE": 533.09, "PBEsol": 533.06}, "shifts": [{"from": "free AcOH's O bonded to H and C", "eV": {"r²SCAN": -1.91, "RPBE": -2.06, "PBEsol": -1.9}, "initial-state_part_in_r²SCAN_eV": 1.29, "final-state_part_in_r²SCAN_eV": -3.2}], "in_r²SCAN": {"bader_charge_without_and_with_the_hole_e": [-1.22, -0.78], "species'_gain_of_bader_electrons_with_the_hole": 0.64, "correction_for_the_hole's_images_already_included_eV": -0.03}}, {"line": "C 1s", "atom": "C4", "which_is": "C in AcOH, bonded to 3 H and C", "atoms_like_it_with_itself": 1, "bond_lengths_ang": {"H": [1.09, 1.09, 1.09], "C": [1.49]}, "height_over_the_clean_face's_outermost_heavy_atom_ang": 4.5, "doubt": "With a hole in every cell the work function is under 2 eV, so the species probably draws too many electrons. In one such test, putting the holes twice as far apart cut those by 30%, and the line by 0.11 eV. The hole draws much of an electron from the slab, although it lies over 4 Å above the surface. That state may be weak in a spectrum, whose main line would then lie higher.", "binding_energy_eV": {"r²SCAN": 285.92, "RPBE": 285.91, "PBEsol": 285.75}, "shifts": [{"from": "free AcOH's C bonded to 3 H and C", "eV": {"r²SCAN": -0.61, "RPBE": -0.72, "PBEsol": -0.64}, "initial-state_part_in_r²SCAN_eV": 1.16, "final-state_part_in_r²SCAN_eV": -1.77}], "in_r²SCAN": {"bader_charge_without_and_with_the_hole_e": [0.07, -1.11], "species'_gain_of_bader_electrons_with_the_hole": 0.51, "correction_for_the_hole's_images_already_included_eV": -0.25}}, {"line": "Ru 3d5/2", "atom": "Ru5", "which_is": "surface Ru bonded to 9 Ru, and to O of the species", "atoms_like_it_with_itself": 1, "bond_lengths_ang": {"Ru": "2.61 to 2.73", "species O": [2.15]}, "height_over_the_clean_face's_outermost_heavy_atom_ang": 0.1, "binding_energy_eV": {"r²SCAN": 279.86, "RPBE": 279.86, "PBEsol": 279.89}, "shifts": [{"from": "the substrate's own line", "eV": {"r²SCAN": -0.13, "RPBE": -0.13, "PBEsol": -0.1}, "initial-state_part_in_r²SCAN_eV": -0.08, "final-state_part_in_r²SCAN_eV": -0.05}], "in_r²SCAN": {"bader_charge_without_and_with_the_hole_e": [0.14, -0.14], "correction_for_the_hole's_images_already_included_eV": 0.0}}], "agreement_of_the_functionals": {"shifts_whose_sign_they_agree_on": 5, "shifts_whose_sign_they_disagree_on": 0, "their_mean_span": "0.15 eV, or 13% of the shifts' mean size"}, "clean_face's_top_atoms'_binding_energies_in_r²SCAN_eV": ["Ru bonded to 9 Ru, 0.0 Å deep: 279.65", "Ru bonded to 12 Ru, 2.0 Å deep: 280.16"], "structure": {"about": "In Å, with z along the outward normal. The atoms with lines are numbered, and the rest of the species and the slab's nearest atoms follow.", "cell_ang": [[10.788, 0.0, 0.0], [-5.394, 9.343, 0.0], [0.0, 0.0, 22.0]], "atoms": ["O1 0.00 0.00 0.00", "C2 0.66 0.39 0.97", "O3 1.79 1.04 0.88", "C4 0.20 0.15 2.36", "Ru5 0.30 0.17 -2.12", "H 1.02 -0.24 2.97", "H -0.65 -0.53 2.36", "H -0.11 1.11 2.80", "H 2.03 1.17 -0.09", "Ru 1.66 2.54 -2.18", "Ru 3.03 0.17 -2.18", "Ru -1.04 0.95 -4.22", "Ru 1.65 0.95 -4.21", "Ru 0.31 -1.39 -4.22", "Ru -1.06 2.53 -2.18", "Ru 1.66 -2.19 -2.18", "Ru -2.42 0.18 -2.18", "Ru -1.06 -2.19 -2.18", "Ru 4.34 2.50 -2.17"]}, "run_times": ["the ground state of a slab in VASP, in PBEsol and then RPBE and then r²SCAN (72 atoms): 1,154 s on 16 vCPUs (AMD EPYC).", "a core hole of a slab in VASP, in PBEsol and then RPBE and then r²SCAN, 5 runs (72 atoms): 1,903 to 2,600 s each on 16 vCPUs (AMD EPYC)."]}